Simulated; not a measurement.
{"formula": "YWO4", "space_group": "Cmmm", "property": "electric field gradients and quadrupole couplings", "method": {"name": "r²SCAN+U (U = 3 eV on W)", "program": "dft", "known_error": "In our tests on 74 crystals, none a known magnet or with a U, 83 quadrupole couplings lay typically 10% from the measured ones, but small ones can be far off, and in four salts with nearly degenerate d orbitals Fe's Mössbauer splittings were mostly 1.6 to 3 times too large."}, "notes": ["The gradients are for atoms at rest. Vzz is the tensor's principal value of largest size. A coupling is the size of eQVzz/h, for the isotope's tabulated quadrupole moment Q (Stone, IAEA, INDC(NDS)-0833, 2021). A site's number counts its element's sites in the structure's order.", "Spin–orbit coupling is left out, which can move the gradients at and beside W. In our tests it moved some heavy elements' by next to nothing, and Bi's in Bi₂Se₃ by over half.", "We haven't compared a gradient at W with measurement, so the known error doesn't cover it.", "The gradients are those of the magnetic state, whose order, uneven filling of the orbitals or slight distortion can give a site a gradient or an asymmetry that the structure's symmetry forbids. Where it makes a site's atoms differ, the largest is given. An NQR line leaves out the hyperfine field of that order, which would split it.", "The remaining notes are on the crystal's structure and ground state.", "The gap in r²SCAN+U may be too narrow, but a U on Mo or W can also open a gap in a crystal that is really a metal.", "The magnetic orders were compared without spin–orbit coupling, which is strong on W, and can change which is lowest.", "r²SCAN+U can choose the wrong magnetic order, or give one to a crystal that really has none.", "A U can give moments to a compound with one d electron that really has none, as it does the metal SrVO₃, and VO₂, whose ions really pair."], "caution": "The crystal's structure or ground state is in some doubt; see the notes after the results.", "structure": {"cell": {"a": 6.79, "b": 6.983, "c": 3.308}, "sites": [["Y", "2a", 0, 0, 0], ["W", "2c", 0.5, 0, 0.5], ["O", "4h", 0.2215, 0, 0.5], ["O", "4i", 0, 0.3241, 0]], "relaxed_in": "r²SCAN+U (U = 3 eV on W)", "starting_structure": "a calculated one from the Alexandria database"}, "values": {"sites": {"Y": {"Vzz_1e21_V_per_m2": 1.75, "asymmetry": 0.21}, "W": {"Vzz_1e21_V_per_m2": 27.5, "asymmetry": 0.49}, "O1": {"Vzz_1e21_V_per_m2": -1.29, "asymmetry": 0.65, "Vzz_axis": "along c", "isotope": "17O", "quadrupole_coupling_size_MHz": 0.8, "highest_NQR_line_MHz": 0.224}, "O2": {"Vzz_1e21_V_per_m2": 5.08, "asymmetry": 0.37, "Vzz_axis": "along c", "isotope": "17O", "quadrupole_coupling_size_MHz": 3.14, "highest_NQR_line_MHz": 0.92}}}, "ground_state": {"method": "r²SCAN+U", "program": "dft", "energy_above_hull_meV_per_atom": 74, "magnetic_order": "antiferromagnetic"}, "notes_on_the_results": {"notes": ["By Löwdin's projections, O1's p orbital along the axis of Vzz holds 1.68 electrons, and the two across it 1.65 each on average; O2's p orbital along the axis of Vzz holds 1.61 electrons, and the two across it 1.71 each on average. These counts move charge from anions to cations, so they compare only between sites with like neighbours, and to about 0.03 electron. In our tests an imbalance of under 0.2 electron followed the gradient poorly.", "The remaining notes are on the crystal's structure and ground state.", "One compound that might be among its lowest competing phases, W₈O₂₁ (from the Materials Project, space group Pbam, with 116 atoms in its primitive cell), went uncalculated, so the energy above the hull may be too low.", "Another structure of this formula, one built by analogy in space group P2/c, lies 70 meV per atom below the crystal.", "The electrons with a U may settle in several states, and this is the lowest that a search found in this cell.", "A U works against bonds between atoms of Mo or W, and favours moments in their place: in our tests with r²SCAN, it removed the pairs of MoO₂'s measured structure, and took the real La₂Mo₂O₇ from 9 to 67 meV per atom above the hull. Here such atoms have moments and lie near enough to bond, so those moments, the structure and any gap may be false, and the crystal may seem more stable than it is."]}, "run_times": {"this_property": ["r²SCAN+U single point with electric field gradients (24 atoms, 128 k-points, spin-polarised): 26 s on 16 vCPUs (AMD EPYC).", "r²SCAN+U single point (24 atoms, 128 k-points, spin-polarised): 32 s on 16 vCPUs (AMD EPYC).", "Together these used 15 vCPU-minutes."]}}